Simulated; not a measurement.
{"formula": "Ni7ZnAs2", "space_group": "I4/mmm", "property": "orbital make-up of the electronic states", "method": {"name": "r²SCAN, with Löwdin's projections of the states", "program": "our DFT code", "known_error": "In our tests on 61 crystals, our DFT code and VASP agreed within 0.05 eV on a centre and 1 point on a share nine times in ten, but another choice of orbitals often changes a share by 10 to 60% of itself, and typically moves a centre by 0.1 eV, or by 0.3 for an early metal's d and 0.7 for a metal's p."}, "notes": ["Our DFT code projects the states on free atoms' orbitals, made orthogonal by Löwdin's method, and our own script averages over energy, so counts and shares are approximate.", "A shell's centre is the mean energy of the middle 80% of its filled states, over all its element's atoms, and its marks are the means around their 10% and 90% points. Its count includes its share of the bonds, so a formally empty shell has one too.", "In our tests against measurement (in arXiv:1505.05245 and arXiv:2007.11150), r²SCAN put the d states of Zn and Cd 1.6 to 3.2 eV too high.", "Energies are from the Fermi level, and states are counted down to −12 eV, or −17 for Zn 3d, As 4s and As 4p. A shell may have gaps between its marks, so its centre is a mean and needn't be a level. Weight in a distant band can pull a mark far out, and the centre too.", "Densities of states are of both spins, and are converged to about 5%, except beside narrow peaks and in dips. Those at the Fermi level are averaged over about 0.1 eV, so beside a steep edge they take in its tail.", "The rest of the states lies in shells that aren't named, such as most elements' outer s, or in no orbital, as between the atoms. Most metals' empty p shells aren't projected on, so their neighbours' counts and shares take in part of that weight."], "values": {"filled_shells": {"Ni 3d": {"electrons_per_atom": 8.9, "centre_eV": -1.9, "lower_mark_eV": -3.7, "upper_mark_eV": -0.6}, "Zn 3d": {"electrons_per_atom": 10.0, "centre_eV": -7.03, "lower_mark_eV": -7.2, "upper_mark_eV": -6.4}, "As 4s": {"electrons_per_atom": 1.6, "centre_eV": -12.73, "lower_mark_eV": -13.6, "upper_mark_eV": -7.8}, "As 4p": {"electrons_per_atom": 3.9, "centre_eV": -5.22, "lower_mark_eV": -7.0, "upper_mark_eV": -2.1}}, "states_at_the_fermi_level_per_eV_per_atom": 0.49, "mean_states_per_eV_per_atom_in_ranges_from_the_fermi_level": {"−1.5 to 0 eV": 1.7, "−0.3 to 0 eV": 0.97, "0 to 0.3 eV": 0.47, "0 to 1.5 eV": 0.43}, "shares_at_the_fermi_level_percent": {"Ni 3d": 73, "As 4p": 13, "As 4s": 2, "the rest": 12}, "states_at_the_fermi_level_per_eV_per_atom_of_its_element": {"Ni 3d": 0.51, "Zn 3d": 0.02, "As 4s": 0.037, "As 4p": 0.32}}, "structure": {"cell": {"a": 3.654, "c": 18.413}, "sites": [["Ni", "2a", 0, 0, 0], ["Ni", "4d", 0, 0.5, 0.25], ["Ni", "8g", 0, 0.5, 0.0925], ["Zn", "2b", 0, 0, 0.5], ["As", "4e", 0, 0, 0.1694]], "relaxed_in": "r²SCAN", "starting_structure": "a calculated one from the Alexandria database"}, "ground_state": {"method": "r²SCAN", "program": "our DFT code", "energy_above_hull_meV_per_atom": 29, "magnetic_order": "none"}, "notes_on_the_results": {"notes": ["Within 1.5 eV of the Fermi level the density of states, per eV and atom and averaged over about 0.1 eV, is highest (2.42) at −1.30 eV. Within 1.5 eV of the Fermi level it is lowest (0.37) at +1.35 eV."]}, "run_times": {"this_property": ["Our DFT code, r²SCAN single point with density of states (10 atoms, 10×10×10 k-mesh, 18×18×18 k-mesh for the density of states): 35 s on 16 vCPUs (AMD EPYC)."]}}